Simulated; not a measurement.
{"formula": "C8H6N2O", "space_group": "P2_1/c", "property": "Bader charges", "method": {"name": "r²SCAN+rVV10, with Bader's analysis of the density", "program": "our DFT code", "known_error": "In our tests on over 100 crystals, our DFT code's and VASP's mean charges of an element differed by 0.01 e in the median, and by about 0.3 e at most, in perchlorates, where our DFT code's match a calculation with all the electrons."}, "notes": ["Sites are numbered by element in the order of the structure's list, and are given only where an element's atoms differ by 0.05 e or more.", "A Bader charge is not an oxidation state: in a salt it's usually smaller, and in an alloy it also counts how the atoms share the space.", "Our own script averages the atoms' charges, and gives any maximum of the density on a bond between two like atoms of a non-metal or metalloid to those atoms.", "The remaining notes are on the crystal's structure and ground state.", "In a crystal of molecules, the gap in r²SCAN+rVV10 was typically 35 to 45% narrower than by G₀W₀ in our tests."], "structure": {"cell": {"a": 8.505, "b": 10.9, "c": 8.011, "beta": 114.7}, "sites": [["C", "4e", 0.0093, 0.0231, 0.2596], ["C", "4e", 0.0513, 0.6115, 0.3798], ["C", "4e", 0.0562, 0.2088, 0.122], ["C", "4e", 0.1755, 0.0323, 0.3972], ["C", "4e", 0.222, 0.2182, 0.2617], ["C", "4e", 0.2257, 0.8987, 0.0272], ["C", "4e", 0.2823, 0.1299, 0.3991], ["C", "4e", 0.297, 0.7031, 0.6483], ["H", "4e", 0.0114, 0.2233, 0.5128], ["H", "4e", 0.0745, 0.0522, 0.7426], ["H", "4e", 0.2219, 0.5366, 1.0044], ["H", "4e", 0.3044, 0.2058, 0.7625], ["H", "4e", 0.4117, 0.1364, 0.5075], ["H", "4e", 0.4713, 0.5703, 0.3091], ["O", "4e", 0.4771, 0.5112, 0.6867], ["N", "4e", 0.3176, 0.5033, 0.5461], ["N", "4e", 0.359, 0.715, 0.245]], "relaxed_in": "r²SCAN+rVV10", "starting_structure": "a measured one from the Crystallography Open Database"}, "values": {"mean_charges_e": {"C": 0.2, "H": 0.16, "O": -0.75, "N": -0.91}, "charges_of_unlike_sites_e": {"C1": -0.03, "C2": 0.0, "C3": -0.04, "C4": -0.04, "C5": -0.02, "C6": 0.77, "C7": -0.03, "C8": 0.98, "H1": 0.06, "H2": 0.08, "H3": 0.05, "H4": 0.07, "H5": 0.08, "H6": 0.64, "N1": -0.51, "N2": -1.3}, "mean_basin_volumes_Å3": {"C": 10.4, "H": 5.7, "O": 15.2, "N": 17.7}}, "ground_state": {"method": "r²SCAN+rVV10", "program": "our DFT code", "energy_above_hull_meV_per_atom": 366, "magnetic_order": "none"}, "notes_on_the_results": {"notes": ["The remaining notes are on the crystal's structure and ground state.", "Its volume ends 6% smaller than in the measured structure from which it began. The calculation leaves out thermal and zero-point expansion."]}, "run_times": {"this_property": ["Our DFT code, r²SCAN+rVV10 single point with Bader charges (68 atoms, 60 k-points): 27 s on 16 vCPUs (AMD EPYC)."]}}